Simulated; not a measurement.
{"formula": "ZrTi4N6", "space_group": "Cmcm", "property": "plasma frequency and Fermi velocity", "method": {"name": "r²SCAN", "program": "The DFT code and BoltzTraP2 26.3.1", "known_error": "In our tests on 28 metals, its plasma frequencies missed the measured ones by 13% in the median and were mostly too high, most of all in the magnets Fe and FeSn, at 1.7 and 2.6 times the measured."}, "notes": ["BoltzTraP2 interpolated the bands from 1251 irreducible k-points. The sums over the Fermi surface are at 300 K, without spin–orbit coupling. The plasma frequency is Drude's, unscreened. All electrons are taken to have one mean free path λ, which isn't calculated. Correlations that make electrons heavier are left out."], "structure": {"cell": {"a": 2.974, "b": 9.845, "c": 15.167}, "sites": [["Zr", "4c", 0, 0.1503, 0.25], ["Ti", "8f", 0, 0.1025, 0.6331], ["Ti", "8f", 0, 0.3655, 0.5462], ["N", "4a", 0, 0, 0], ["N", "4c", 0, 0.8118, 0.25], ["N", "8f", 0, 0.2689, 0.0852], ["N", "8f", 0, 0.46, 0.6626]], "relaxed_in": "r²SCAN", "starting_structure": "a calculated one from the Alexandria database"}, "values": {"plasma_frequency_eV": 3.13, "rms_fermi_velocity_1e5_m_per_s": 3.26, "resistivity_times_mean_free_path_1e-16_ohm_m2": 18.3, "lowest_plasma_frequency_eV": 1.79, "highest_plasma_frequency_eV": 4.12, "resistivity_times_mean_free_path_along_best_axis_1e-16_ohm_m2": 12.0, "resistivity_times_mean_free_path_along_worst_axis_1e-16_ohm_m2": 43.3}, "ground_state": {"method": "r²SCAN", "program": "dft", "energy_above_hull_meV_per_atom": 0, "magnetic_order": "none"}, "notes_on_the_results": {"notes": ["The plasma frequency is 4.12 eV along a, 3.03 along b and 1.79 along c, with a root mean square of 3.13.", "The resistivity times λ is 12.0 × 10⁻¹⁶ Ω m² along a, 17.4 along b and 43.3 along c, with a harmonic mean of 18.3."]}, "run_times": {"this_property": ["r²SCAN single point with band energies, 8 runs (22 atoms, 216 k-points): from 10 s (bands at 88 k-points) to 51 s (bands at 625 k-points) on 16 vCPUs, summing to 3.5 min.", "BoltzTraP2, band interpolation and Boltzmann transport, 4 runs (22 atoms, 6 bands): from 2 s (88 irreducible k-points) to 8 s (1,251 irreducible k-points) on 4 vCPUs (Intel Xeon), summing to 17 s.", "Together these used 56 vCPU-minutes."]}}